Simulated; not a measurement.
{"reaction": "RuCl3 + SiH4 → RuHCl2 + SiH3Cl", "what": "Exchange of Cl in ruthenium trichloride with SiH4, giving the hydride and SiH3–Cl, in the gas", "about": "Each species is calculated as one uncharged molecule in vacuum, in its lowest form found, whatever its form in a real solid, liquid or vapour. Molecules are chosen to fill series, and some have never been made.", "series": ["Exchange of Cl in MCl3 with SiH4, giving the hydride and SiH3–Cl, in the gas", "Exchange of X in RuX3 with SiH4, giving the hydride and SiH3–X, in the gas", "Exchange of Cl in RuCl3 with a co-reactant, in the gas"], "method": {"program": "The DFT code, in Gaussian basis sets, with all electrons and scalar relativity (X2C).", "structures": "Shapes, conformers and spins were searched with the learned potential OrbMol-v2. The lowest few of each spin were then relaxed in PBE0-D3(BJ), which also gave the harmonic vibrations. That used x2c-TZVPPall on C and H, and the energies' basis on other atoms.", "energies": "Single points on those structures, each with a search for lower electronic states, in x2c-TZVPPall (quadruple zeta from K on) with added diffuse functions, and with no counterpoise correction. Open shells are unrestricted, and so is a singlet where that lowers it. Each species has the spin that is lowest in ωB97M-V, which is the main method. ωB97M(2) is a double hybrid. Its second-order term can fail badly for a partly filled d shell, above all in the first row.", "CCSD(T)": "On restricted Hartree–Fock orbitals, in x2c-TZVPPall, plus MP2's change on going to x2c-QZVPPall with added diffuse functions. Hf to Hg instead have cc-pwCVTZ-PP and cc-pwCVQZ-PP, with core potentials. The valence is correlated, with any shells just under it, and the rest is frozen. It isn't extrapolated to a complete basis. Where CCSD(T)'s reference wasn't Hartree–Fock's lowest determinant, both runs of MP2 kept that reference, by maximum overlap. ", "thermal_terms": "An ideal gas at 1 bar, of rigid rotors with PBE0-D3(BJ)'s unscaled harmonic vibrations. The entropy of modes under about 100 cm⁻¹ is damped by Grimme's formula. Only one conformer counts, so entropies and free energies of floppy molecules are rough. All the methods share these terms, and the spin–orbit shift.", "charges_and_bond_orders": "Intrinsic charges and spin populations come from the DFT code's own form of intrinsic atomic orbitals, and bond orders are Wiberg–Mayer indices in similar orbitals.", "spin_orbit_coupling": "Its shift is that of self-consistent two-component PBE0, in a triple-zeta basis with spin–orbit core potentials on heavy atoms. A light degenerate radical has its first-order lowering instead, and a free F, Cl or Br atom has its hydride's shift plus that lowering (an atom's from the DFT code's built-in PBE atom)."}, "check_against_measurements": "This reaction counts as unchecked, as the check had too few cases like it. On 30 measured exchange enthalpies (nearly all the mean, per ligand, of replacing all of a centre's halides, methyls or hydrides with HF or water), ωB97M-V is off by a mean of 5 kJ/mol (11%), and passes the marks that were set beforehand.", "check_of_the_search": "Of 139 random reactions that were searched again, with 2.5 times the effort and other random starts, 0 of 263 species and 2 of 32 saddles came out over 4 kJ/mol lower. The largest fall in a barrier was 41 kJ/mol (13%). The reaction enthalpies moved by a mean of 0.1 kJ/mol (0.04%). That leaves out 1 whose repeat hadn't ended.", "doubts": ["Some of these results are doubtful; see the notes after them."], "products_less_reactants": {"enthalpy_at_298_K_kJ_per_mol": {"ωB97M-V": -71.3, "PBE0-D3(BJ)": -62.5, "r²SCAN-D4": -46.6, "ωB97M(2)": -59.7, "CCSD(T)": -70.0}, "agreement": "The 5 values agree on its sign. They span 25 kJ/mol, or 35% of ωB97M-V's.", "its_parts_kJ_per_mol": {"ωB97M-V electronic energy": -70.7, "spin–orbit shift": 0.5, "PBE0-D3(BJ) zero-point energy": 0.2, "heating to 298 K": -1.3}, "PBE0-D3(BJ)_entropy_at_298_K_J_per_mol_K": 12, "ωB97M-V_Gibbs_energy_at_1_bar_kJ_per_mol": {"298 K": -75, "500 K": -78, "700 K": -81}, "D3(BJ)_dispersion's_part_of_PBE0's_value_kJ_per_mol": 1.9}, "barrier": {"path": "One step, in the reactant's spin, in which one molecule of silane passes a hydrogen to the centre and takes the ligand, through a four-membered ring. No other mechanism was searched, and one may be faster. Oxidative addition followed by reductive elimination, a common path on a centre with d electrons to spare, wasn't searched.", "search": "It's the lowest found in 16 tries with the learned potential OrbMol-v2, refined in PBE0-D3(BJ). It was followed downhill to both sides in PBE0-D3(BJ) too.", "check_against_measurements": "This kind of step is unchecked, as the check had no such case. A check on 9 measured activation energies (of β-hydride elimination from alkyls of B, Al and Ga, and of the decay of SiH4, Si2H6 and GeH4) missed its marks, as only 5 gave a saddle in PBE0. With ωB97M-V added for such saddles, 9 of the same cases give one, and ωB97M-V is off by a mean of 10 kJ/mol (6.3%), and most on Si2H6, whose saddle lies under its products. Its changes between like molecules are 83% off, and too few are clear for a verdict.", "notes": ["The saddle lies below the separate reactants, which first bind to each other."], "from_the_separate_reactants_to_the_saddle_without_tunnelling": {"enthalpy_at_298_K_kJ_per_mol": {"ωB97M-V": -14.5, "PBE0-D3(BJ)": -27.4, "r²SCAN-D4": -32.0, "ωB97M(2)": -17.0, "CCSD(T)": -23.3}, "agreement": "The 5 values agree on its sign. They span 18 kJ/mol, or 121% of ωB97M-V's.", "its_parts_kJ_per_mol": {"ωB97M-V electronic energy": -17.6, "spin–orbit shift": 0.9, "PBE0-D3(BJ) zero-point energy": 5.4, "heating to 298 K": -3.1}, "PBE0-D3(BJ)_entropy_at_298_K_J_per_mol_K": -142, "ωB97M-V_Gibbs_energy_at_1_bar_kJ_per_mol": {"298 K": 28, "500 K": 57, "700 K": 86}, "D3(BJ)_dispersion's_part_of_PBE0's_value_kJ_per_mol": -16.6}, "saddle_in_PBE0-D3(BJ)": {"imaginary_wavenumber_cm⁻¹": 161, "breaking": [{"bond": "Si–H", "length_Å": 2.66, "order": 0.04}, {"bond": "Ru–Cl", "length_Å": 2.396, "order": 0.46}], "forming": [{"bond": "Ru–H", "length_Å": 1.567, "order": 0.78}, {"bond": "Cl–Si", "length_Å": 2.389, "order": 0.47}], "moving_hydrogen's_intrinsic_charge_e": -0.03, "centre's_intrinsic_charge_e": 0.81, "atoms_Å": "Ru 0.000 0.000 0.000; Cl 0.728 1.754 -1.140; Cl -1.404 -1.340 1.076; Cl 1.673 -1.602 -0.613; Si 2.039 -0.552 1.502; H -0.118 0.978 1.219; H 1.415 0.168 2.646; H 3.179 0.240 1.005; H 2.383 -1.891 2.019"}}, "rates": {"method": "Transition-state theory for this one path, with no tunnelling or recrossing, for a free precursor molecule in 100 Pa of the co-reactant. It's capped where the step or its reverse would outrun the collisions of hard spheres 5 Å across. Oxidative addition followed by reductive elimination, a common path on a centre with d electrons to spare, wasn't searched. It's the forward rate alone, in the high-pressure limit, so a small molecule at a reactor's pressure can be far slower, and a surface far faster. The rates aren't checked against measurements, and an error of 10 kJ/mol changes one 8-fold at 300 °C. The methods share their entropies, whose error can be tenfold too, and isn't in the spread.", "200 °C": {"log10_of_the_rate_per_s": {"ωB97M-V": 4.1, "PBE0-D3(BJ)": 5.5, "r²SCAN-D4": 6.0, "ωB97M(2)": 4.4, "CCSD(T)": 5.1}, "spread_across_methods_in_powers_of_ten": 1.9, "in_ωB97M-V": {"set_by": "the saddle", "ΔH_kJ_per_mol": -13, "log10_of_the_prefactor_of_exp(−ΔH/RT)_per_s": 2.6}}, "300 °C": {"log10_of_the_rate_per_s": {"ωB97M-V": 3.9, "PBE0-D3(BJ)": 5.1, "r²SCAN-D4": 5.5, "ωB97M(2)": 4.1, "CCSD(T)": 4.7}, "spread_across_methods_in_powers_of_ten": 1.6, "in_ωB97M-V": {"set_by": "the saddle", "ΔH_kJ_per_mol": -13, "log10_of_the_prefactor_of_exp(−ΔH/RT)_per_s": 2.7}}, "400 °C": {"log10_of_the_rate_per_s": {"ωB97M-V": 3.7, "PBE0-D3(BJ)": 4.7, "r²SCAN-D4": 5.1, "ωB97M(2)": 3.9, "CCSD(T)": 4.4}, "spread_across_methods_in_powers_of_ten": 1.4, "in_ωB97M-V": {"set_by": "the saddle", "ΔH_kJ_per_mol": -12, "log10_of_the_prefactor_of_exp(−ΔH/RT)_per_s": 2.8}}}, "species": [{"species": "RuCl3", "name": "ruthenium trichloride", "formula": "Cl3Ru", "spin": "quartet", "⟨S²⟩_in_ωB97M-V": 3.768, "spins_tried": ["doublet", "quartet", "sextet"], "electronic_energies_of_other_low_spins_over_this_one_kJ_per_mol": {"sextet": {"ωB97M-V": 38.8, "PBE0-D3(BJ)": 29.3, "r²SCAN-D4": 30.5, "ωB97M(2)": 42.1}, "doublet": {"ωB97M-V": 37.7, "PBE0-D3(BJ)": 43.3, "r²SCAN-D4": 49.8, "ωB97M(2)": 35.3}}, "starts_relaxed": {"by the learned potential": 54, "by DFT, until clearly higher": 15}, "in_PBE0-D3(BJ)": {"bonds_to_the_centre": [{"ligand": "Cl", "count": 1, "distances_Å": {"Ru–Cl": 2.165}, "bond_order": 1.06, "relaxed_force_constant_N_per_m": 272, "ligand's_intrinsic_charge_e": -0.22}, {"ligand": "Cl", "count": 2, "distances_Å": {"Ru–Cl": 2.204}, "bond_order": 0.86, "relaxed_force_constant_N_per_m": 256, "ligand's_intrinsic_charge_e": -0.36}], "angles_degrees": {"Cl–Ru–Cl": [105, 151]}, "centre's_charge_e": {"intrinsic": 0.94, "Bader": 1.19}, "centre's_intrinsic_spin_population": 2.42, "dipole_moment_D": 0.6, "highest_filled_level_eV": -7.97, "orbital_gap_eV": 3.34, "zero_point_energy_kJ_per_mol": 9.0, "entropy_at_298_K_J_per_mol_K": 353, "strongest_harmonic_infrared_bands_[cm⁻¹,km/mol]": [[106, 1], [376, 2], [422, 50], [434, 138]], "atoms_Å": "Ru 0.000 0.000 0.000; Cl -0.493 1.123 -1.784; Cl -1.819 0.102 1.240; Cl 2.072 -0.678 -0.325"}}, {"species": "SiH4", "name": "silane", "formula": "H4Si", "smiles": "[SiH4]", "spin": "singlet"}, {"species": "RuHCl2", "name": "dichlorohydridoruthenium", "formula": "HCl2Ru", "spin": "quartet", "⟨S²⟩_in_ωB97M-V": 3.767, "spins_tried": ["doublet", "quartet", "sextet"], "electronic_energies_of_other_low_spins_over_this_one_kJ_per_mol": {"broken-symmetry doublet (a mixture of spins, with ⟨S²⟩ = 1.72 in ωB97M-V)": {"ωB97M-V": 57.8, "PBE0-D3(BJ)": 57.3, "r²SCAN-D4": 51.3, "ωB97M(2)": 60.1}}, "starts_relaxed": {"by the learned potential": 42, "by DFT, until clearly higher": 15}, "in_PBE0-D3(BJ)": {"bonds_to_the_centre": [{"ligand": "H", "count": 1, "distances_Å": {"Ru–H": 1.556}, "bond_order": 0.88, "relaxed_force_constant_N_per_m": 273, "ligand's_intrinsic_charge_e": -0.01}, {"ligand": "Cl", "count": 2, "distances_Å": {"Ru–Cl": 2.21}, "bond_order": 0.82, "relaxed_force_constant_N_per_m": 257, "ligand's_intrinsic_charge_e": -0.4}], "angles_degrees": {"Cl–Ru–Cl": [172], "Cl–Ru–H": [94]}, "centre's_charge_e": {"intrinsic": 0.82, "Bader": 1.0}, "centre's_intrinsic_spin_population": 2.64, "dipole_moment_D": 0.4, "highest_filled_level_eV": -8.11, "orbital_gap_eV": 4.14, "zero_point_energy_kJ_per_mol": 22.1, "entropy_at_298_K_J_per_mol_K": 319, "strongest_harmonic_infrared_bands_[cm⁻¹,km/mol]": [[373, 1], [426, 152], [548, 7], [2160, 5]], "atoms_Å": "Ru 0.000 0.000 0.000; H 0.411 -1.476 0.272; Cl -2.139 -0.349 0.434; Cl 2.056 0.647 -0.489"}}, {"species": "SiH3Cl", "name": "chlorosilane", "formula": "H3ClSi", "spin": "singlet", "starts_relaxed": {"by the learned potential": 16, "by DFT, until clearly higher": 3}, "in_PBE0-D3(BJ)": {"bonds_to_the_centre": [{"ligand": "H", "count": 3, "distances_Å": {"Si–H": 1.48}, "bond_order": 0.94, "relaxed_force_constant_N_per_m": 290, "ligand's_intrinsic_charge_e": -0.12}, {"ligand": "Cl", "count": 1, "distances_Å": {"Si–Cl": 2.055}, "bond_order": 0.91, "relaxed_force_constant_N_per_m": 284, "ligand's_intrinsic_charge_e": -0.34}], "angles_degrees": {"Cl–Si–H": [108], "H–Si–H": [110]}, "centre's_charge_e": {"intrinsic": 0.7, "Bader": 2.76}, "dipole_moment_D": 1.29, "highest_filled_level_eV": -9.04, "orbital_gap_eV": 8.58, "zero_point_energy_kJ_per_mol": 68.4, "entropy_at_298_K_J_per_mol_K": 251, "strongest_harmonic_infrared_bands_[cm⁻¹,km/mol]": [[548, 68], [654, 44], [940, 341], [2242, 52], [2255, 182]], "atoms_Å": "Si 0.000 0.000 0.000; H 1.077 -0.801 -0.624; H 0.398 1.422 0.091; H -0.330 -0.532 1.341; Cl -1.676 -0.131 -1.182"}}], "notes_on_the_results": {"doubts": ["The DFT code warned of RuCl3 in CCSD(T) (reference not lowest), so that method's value is less sure."]}, "run_times": ["search over shapes, conformers and spins, with the learned potential OrbMol-v2, 4 runs (4 to 5 atoms): 10 to 29 s each on 4 vCPUs (AMD EPYC).", "PBE0-D3(BJ) relaxations and vibrations, in the DFT code, 4 runs (4 to 5 atoms): 10 to 2,424 s each on 4 vCPUs (AMD EPYC).", "single points in four functionals, with PBE0's charges and bond orders, in the DFT code, 8 runs (4 to 9 atoms): 12 to 138 s each on 4 vCPUs (AMD EPYC).", "PBE0 single points without and with spin–orbit coupling, in the DFT code, 5 runs (4 to 9 atoms): 2 to 72 s each on 4 vCPUs (AMD EPYC).", "CCSD(T) in a triple-zeta basis, and MP2 in a quadruple-zeta one, in the DFT code, 3 runs (4 atoms): 68 to 356 s each on 8 vCPUs (AMD EPYC).", "CCSD(T) in a triple-zeta basis, and MP2 in a quadruple-zeta one, in the DFT code, 2 runs (5 atoms): 5 to 6 s each on 4 vCPUs (AMD EPYC).", "search for the saddle point, with the learned potential OrbMol-v2 (9 atoms): 94 s on 4 vCPUs (AMD EPYC).", "PBE0-D3(BJ) saddle search and vibrations, in the DFT code (9 atoms): 1,268 s on 4 vCPUs (AMD EPYC).", "CCSD(T) in a triple-zeta basis, and MP2 in a quadruple-zeta one, in the DFT code (9 atoms): 354 s on 16 vCPUs (AMD EPYC)."]}